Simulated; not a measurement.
{"formula": "CaScF5", "space_group": "Immm", "property": "band gap", "method": {"name": "HSE06, without phonons or spin–orbit coupling, but for the values that name the coupling", "program": "dft"}, "values": {"band_gap_eV": 9.06, "gap_type": "direct", "valence_top_at": "Γ", "conduction_bottom_at": "Γ", "least_direct_gap_eV": 9.06, "band_gap_with_spin_orbit_eV": 9.06}, "structure": {"cell": {"a": 3.984, "b": 6.712, "c": 8.342}, "sites": [["Ca", "2a", 0, 0, 0], ["Sc", "2c", 0.5, 0.5, 0], ["F", "2d", 0.5, 0, 0.5], ["F", "4h", 0, 0.3028, 0.5], ["F", "4i", 0, 0, 0.2619]], "relaxed_in": "r²SCAN", "starting_structure": "a calculated one from the Alexandria database"}, "ground_state": {"method": "r²SCAN", "program": "dft", "energy_above_hull_meV_per_atom": 56, "band_gap_eV": 7.23, "magnetic_order": "none"}, "notes_on_the_results": {"notes": ["Spin–orbit coupling doesn't change the gap in r²SCAN on this structure, and so is taken not to change HSE06's."], "on_the_method": {"known_error": "In our tests on 19 halides to which it gave over 6 eV, HSE06 was 2 eV narrower than the measured gap on average."}}, "run_times": {"this_property": ["HSE06 single point with band energies (7 atoms, 45 k-points, bands at 6 k-points): 5 s on 16 vCPUs (AMD EPYC).", "r²SCAN+SOC single point with band energies (7 atoms, 96 k-points, with a search for the band edges over many further k-points): 6 s on 16 vCPUs (AMD EPYC).", "Together these used 2.9 vCPU-minutes.", "Of these, the runs added for a study of the band edges with spin–orbit coupling (methods run: r²SCAN+SOC) used 96 vCPU-seconds.", "A calculation may also rest on runs that weren't added for it."]}}